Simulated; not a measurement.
{"formula": "AgCuHgGeS4", "space_group": "I-4", "property": "point defect", "of": {"defect": "Tm on Hg's site"}, "method": {"name": "HSE06 supercell at one k-point, with the atoms held where r²SCAN left them after a search in PBEsol, and corrected for its size, with the 4f electrons of Tm held in the core, as many as Tm³⁺ has", "program": "VASP 6.6.1, with our DFT code for the band gap and the permittivities, and pydefect 0.10.1 for the correction", "known_error": "This sort of defect wasn't checked systematically, but donors' levels deeper than 0.1 eV were 0.3 eV from measured ones on average, and anion vacancies' 0.5 eV; any level at which the 4f shell of Tm gains or loses an electron is missing, and so is any charge that needs one."}, "notes": ["Charges from +1 to −1 were calculated, in a supercell of 48 atoms whose images lie 10.4 Å apart. There, at one mean-value k-point, away from Γ, VASP relaxed nine defect structures with PBEsol, and then, with r²SCAN, the best at each charge that the defect held. A relaxation stops, often at its first step in the second functional, once it is predicted to gain under 4 meV more in the first or 8 meV in the second, and that gain is counted. One that runs out of steps may have up to 50 meV left. The size correction (after Kumagai and Oba) uses a static permittivity of 11.8 to 16.1 by axis, from our DFT code's perturbation theory with r²SCAN. That functional gives this crystal a direct gap of only 0.28 eV, so the permittivity is a rough one, from a coarse k-mesh that avoids the points of high symmetry.", "The 4f electrons of Tm are held in the core, so any band edge, level or trapping that they would bring is left out.", "Only the nearest neighbours are listed, so longer bonds may be left out.", "A shallow level's depth isn't the hybrid's own, since the model takes its mass and permittivity from the study in r²SCAN.", "The remaining notes are on the crystal's structure and ground state.", "r²SCAN puts Cu's and Ag's filled d levels too high, so such a compound's gap is typically 0.6 to 1.1 eV too narrow, and can close."], "caution": "Some of these results are doubtful; see the notes after them.", "values": {"host_band_gap_eV": 1.04, "stable_charges": [1, 0], "transition_levels": [{"charges": "+1/0", "above_valence_band_eV": 1.04, "below_conduction_band_eV": 0.0, "kind": "shallow donor"}]}, "structure": {"cell": {"a": 5.632, "c": 10.804}, "sites": [["Ag", "2a", 0, 0, 0], ["Cu", "2b", 0, 0, 0.5], ["Hg", "2c", 0, 0.5, 0.25], ["Ge", "2d", 0, 0.5, 0.75], ["S", "8g", 0.2051, 0.2579, 0.6237]], "relaxed_in": "r²SCAN", "starting_structure": "a calculated one from the Open Quantum Materials Database"}, "ground_state": {"method": "r²SCAN", "program": "our DFT code", "energy_above_hull_meV_per_atom": 6, "magnetic_order": "none"}, "notes_on_the_results": {"notes": ["VASP then ran HSE06 on two of the defect's structures and on the perfect cell, with the atoms held. Those are the states that were stable in r²SCAN or might become so, and the hybrid hasn't tested any other charge. The valence-band top is the perfect cell's highest level, moved by r²SCAN's step from its k-point to the true top, and the gap of 1.0 eV is HSE06's by our DFT code. These values leave out spin–orbit coupling, which narrows the ground state's gap by 0.03 eV.", "As the Fermi level rises through the gap, the defect's charge goes from +1 to 0. (+1/0) is shallow: no deeper state of its electron was found, and a hydrogen-like model with a calculated band mass of 0.12 free-electron masses binds it by under 0.01 eV. No negative state was found to be stable in the gap.", "Counting from the valence-band top, the study from r²SCAN's energies, in the same gap, has (+1/0) shallow, under 0.01 eV from the conduction-band bottom by a hydrogen-like model.", "At a charge of +1, it has 4 S at 2.59 Å, where Hg had 4 S at 2.59 Å.", "In HSE06 some of the charge is in a band at a charge of 0, so that state is left out.", "These further numbers aren't settled. A state at a charge of 0 isn't counted, since some of the charge is in a band. If it is counted, then by HSE06's own states, at +1 and 0, (+1/0) lies 0.72 eV inside the conduction band. The energy of so spread an electron depends on the cell. At its one k-point, the perfect crystal's lowest empty level lies 1.00 eV above the conduction-band bottom, and the electron gains up to 0.13 eV by exchange with itself."]}, "run_times": {"this_property": ["Our DFT code, r²SCAN single point (8 atoms, 4×4×4 k-mesh): 8 s on 4 vCPUs (Intel Xeon Platinum 8488C).", "Our DFT code, HSE06 single point with band energies (8 atoms, 5×5×5 k-mesh, bands at 1 k-point): 70 s on 16 vCPUs (AMD EPYC).", "Our DFT code, r²SCAN single point with band energies (8 atoms, 5×5×5 k-mesh, bands at 4 k-points): 10 s on 4 vCPUs (AMD EPYC).", "Our DFT code, r²SCAN DFPT permittivity and Born charges with their ground state (8 atoms, 4×4×4 k-mesh): 6.6 min on 4 vCPUs (AMD EPYC).", "Our DFT code, r²SCAN DFPT Γ-point phonons with their ground state (8 atoms, 4×4×4 k-mesh): 6.0 min on 16 vCPUs (AMD EPYC).", "pydefect, finite-size charge corrections, 9 runs: 2 to 3 s each on 4 vCPUs (AMD EPYC), summing to 21 s.", "Its runs, timed or not, include those on the perfect crystal, and the semilocal search for the defect's structures."]}}